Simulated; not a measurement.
{"formula": "C18H32Cl2N12O4Zn", "space_group": "P-1", "property": "relaxed structure and formation energy", "method": {"name": "r²SCAN+rVV10", "program": "dft", "known_error": "On molecular and organic crystals with hydrogen in our tests, none with a Hubbard U, it put 14 formation energies 0.1 eV per atom below their measured enthalpies, and made volumes 5% too small, on average. Its competing phases and elements may have used any of our builds. Put on one zero, their energies agreed within 0.13 meV per atom in nine of ten, but about one magnetic run in fifty ended in another state."}, "notes": ["The hull is built from a list of measured and predicted phases of these elements, in the same method. Most of those were relaxed by a learned potential and then loosely by DFT, which in a few left the potential's cell as it was.", "The formation energy leaves out zero-point energy, which matters with so much hydrogen, and in our tests those of compounds rich in N–H bonds lay 0.06 to 0.19 eV per atom below their measured enthalpies.", "The cohesive energy is relative to free atoms, and not to free molecules.", "An organic compound can lie far above the hull and still keep, since its bonds change only over high barriers.", "The groups are judged by their atoms' distances, and leave out bonds to metals.", "A label such as C1 counts that element's sites, in the structure's order.", "The formation energy is relative to hcp Zn, graphite, O₂ molecules, N₂ molecules, H₂ molecules and Cl₂ molecules.", "Our list of phases has no other structure of this formula, so none was compared.", "In a crystal of molecules, the gap in r²SCAN+rVV10 was typically 35 to 45% narrower than by G₀W₀ in our tests."], "caution": "Some of these results are doubtful; see the notes after them.", "values": {"formation_energy_eV_per_atom": -0.298, "energy_above_hull_meV_per_atom": 160, "cohesive_energy_eV_per_atom": 4.45, "band_gap_eV": 4.64, "gap_is_direct": false, "least_direct_gap_eV": 4.68, "density_g_per_cm3": 1.55, "volume_Å3_per_atom": 9.56, "magnetic_order": "none", "covalent_groups_of_non_metals_per_formula_unit": {"C3H4N2": 6, "H2O": 4}, "dimensions_of_bonding": 0, "is_polar": false, "nearest_neighbours_Å": {"O–H": 0.96, "N–H": 1.01, "C–H": 1.07, "C–N": 1.32, "H–Cl": 2.12, "Zn–N": 2.17}, "neighbours": {"Zn": "6 N (4 at 2.17 and 2 at 2.19 Å) [ZnN₆ octahedron]", "C1, C2, C4, C6, C7 and C9": "1 H at 1.07 to 1.08 Å, 1 N at 1.36 to 1.38 Å and 1 C at 1.37 Å (N–C–C 105 to 110°)", "C3, C5 and C8": "1 H at 1.08 Å and 2 N at 1.32 to 1.35 Å (N–C–N 111°)", "O1 and O2": "2 H at 0.96 to 0.98 Å (105 to 108° apart)", "N1, N3 and N4": "2 C at 1.32 to 1.38 Å (106° apart) and 1 Zn at 2.17 to 2.19 Å", "N2, N5 and N6": "1 H at 1.01 to 1.03 Å and 2 C at 1.34 to 1.37 Å (C–N–C 108°)", "H1": "1 O at 0.96 Å, facing 1 O at 2.29 Å (O–H···O 121°)", "H2, H3, H6, H7, H8, H9, H11, H12 and H16": "1 C at 1.07 to 1.08 Å", "H4": "1 N at 1.02 Å, facing 1 O at 2.18 Å (N–H···O 123°)", "H5": "1 O at 0.98 Å, facing 1 O at 1.74 Å (O–H···O 171°)", "H10 and H14": "1 O at 0.98 Å, facing 1 Cl at 2.12 to 2.23 Å (O–H···Cl 169 to 177°)", "H13": "1 N at 1.01 Å, facing 1 Cl at 2.71 Å (N–H···Cl 121°)", "H15": "1 N at 1.03 Å, facing 1 Cl at 2.14 Å (N–H···Cl 160°)", "Cl": "2 H at 2.12 and 2.14 Å (85° apart)"}, "lowest_mixture_of_other_formulas": [{"formula": "NH4CH2O2N", "space_group": "Ibam", "share_of_atoms": 0.319, "formation_energy_eV_per_atom": -0.731, "structure_is_from": "the Materials Project"}, {"formula": "C", "share_of_atoms": 0.217}, {"formula": "Zn2(NH3)2(NH2)3Cl", "space_group": "P2_12_12", "share_of_atoms": 0.145, "formation_energy_eV_per_atom": -0.512, "structure_is_from": "OQMD"}, {"formula": "NH4Cl", "space_group": "P-43m", "share_of_atoms": 0.13, "formation_energy_eV_per_atom": -0.706, "structure_is_from": "the Materials Project"}, {"formula": "NH3", "space_group": "P2_13", "share_of_atoms": 0.116, "formation_energy_eV_per_atom": -0.365, "structure_is_from": "the Materials Project"}, {"formula": "C3H6N6", "space_group": "P2_1/c", "share_of_atoms": 0.072, "formation_energy_eV_per_atom": -0.23}], "energy_above_that_mixture_meV_per_atom": 160}, "structure": {"cell": {"a": 8.439, "b": 8.301, "c": 10.727, "alpha": 71.99, "beta": 80.18, "gamma": 67.61}, "sites": [["Zn", "1a", 0, 0, 0], ["C", "2i", 0.1082, 0.4823, 0.7666], ["C", "2i", 0.1297, 0.3329, 0.8715], ["C", "2i", 0.0695, 0.6514, 0.2389], ["C", "2i", 0.1628, 0.0775, 0.2116], ["C", "2i", 0.2538, 0.9153, 0.7613], ["C", "2i", 0.3046, 0.6679, 0.9176], ["C", "2i", 0.3124, 1.0443, 0.2638], ["C", "2i", 0.3641, 0.9022, 0.1105], ["C", "2i", 0.4202, 0.6295, 0.815], ["O", "2i", 0.0353, 0.8076, 0.5243], ["O", "2i", 0.3432, 0.6489, 0.4068], ["N", "2i", -0.0182, 0.7503, 0.133], ["N", "2i", 0.0187, 0.5097, 0.3013], ["N", "2i", 0.2017, 0.8472, 0.883], ["N", "2i", 0.196, 0.9882, 0.116], ["N", "2i", 0.3845, 0.7876, 0.717], ["N", "2i", 0.4387, 0.9342, 0.1975], ["H", "2i", 0.0289, 0.081, 0.5355], ["H", "2i", 0.035, 0.1588, 0.2371], ["H", "2i", 0.1707, 0.5805, 0.7342], ["H", "2i", 0.0636, 0.4117, 0.3846], ["H", "2i", 0.1463, 0.762, 0.4767], ["H", "2i", 0.2134, 0.2828, 0.9511], ["H", "2i", 0.1674, 0.6789, 0.2728], ["H", "2i", 0.2033, 0.054, 0.7039], ["H", "2i", 0.2868, 0.5792, 1.0121], ["H", "2i", 0.3588, 0.5219, 0.4509], ["H", "2i", 0.3384, 0.0849, 0.3421], ["H", "2i", 0.4342, 0.8189, 0.0453], ["H", "2i", 0.4371, 0.1284, 0.7786], ["H", "2i", 0.4385, 0.6741, 0.4268], ["H", "2i", 0.4521, 0.8031, 0.6273], ["H", "2i", 0.5193, 0.5068, 0.8009], ["Cl", "2i", 0.3534, 0.256, 0.5248]], "relaxed_in": "r²SCAN+rVV10", "before_relaxation": {"source": "a measured one from the Crystallography Open Database", "space_group": "P-1", "cell": {"a": 8.81, "b": 9.081, "c": 10.586, "alpha": 75.08, "beta": 83.14, "gamma": 61.84}, "sites": [["Zn", "1a", 0, 0, 0], ["C", "2i", 0.0477, 0.4562, 0.8079], ["C", "2i", 0.0903, 0.3101, 0.9023], ["C", "2i", 0.1004, 0.669, 0.2189], ["C", "2i", 0.1776, 0.0282, 0.2235], ["C", "2i", 0.2594, 0.9206, 0.7721], ["C", "2i", 0.2825, 0.6808, 0.889], ["C", "2i", 0.3263, 0.9786, 0.2789], ["C", "2i", 0.3746, 0.8684, 0.1098], ["C", "2i", 0.4001, 0.6452, 0.7921], ["O", "2i", 0.0381, 0.8282, 0.5258], ["O", "2i", 0.3318, 0.544, 0.4869], ["N", "2i", 0.0033, 0.7691, 0.1154], ["N", "2i", 0.0735, 0.5323, 0.268], ["N", "2i", 0.1933, 0.8562, 0.8753], ["N", "2i", 0.1981, 0.9647, 0.1202], ["N", "2i", 0.3845, 0.7975, 0.7183], ["N", "2i", 0.4515, 0.8791, 0.2101], ["H", "2i", 0.0513, 0.1365, 0.5201], ["H", "2i", 0.071, 0.0994, 0.2539], ["H", "2i", 0.0924, 0.5332, 0.7971], ["H", "2i", 0.1237, 0.4517, 0.3353], ["H", "2i", 0.1314, 0.761, 0.5002], ["H", "2i", 0.1701, 0.2696, 0.9687], ["H", "2i", 0.1779, 0.6908, 0.2535], ["H", "2i", 0.224, 0.0374, 0.74], ["H", "2i", 0.2647, 0.5999, 0.9544], ["H", "2i", 0.3032, 0.461, 0.5028], ["H", "2i", 0.3407, 0.0082, 0.3529], ["H", "2i", 0.4311, 0.8072, 0.0461], ["H", "2i", 0.4398, 0.1693, 0.7744], ["H", "2i", 0.4402, 0.5236, 0.4839], ["H", "2i", 0.4435, 0.8126, 0.6499], ["H", "2i", 0.4769, 0.5369, 0.7788], ["Cl", "2i", 0.3028, 0.2066, 0.4954]]}}, "measured": ["The calculation began from the structure of COD 8102288 (Zeitschrift für Kristallographie - New Crystal Structures 223, 251, 2008)."], "notes_on_the_results": {"notes": ["DFT reaches this structure both by itself and after a learned potential has taken the relaxation's first steps. No distortion of lower symmetry was looked for, except any that an order of spins or orbitals brings, so the crystal may be unstable against one.", "The crystal's relaxation moved far from the starting structure.", "Its volume ends 9% smaller and its cell's b ends 9% shorter than in the measured structure from which it began. The calculation leaves out thermal and zero-point expansion.", "The strongest bonds, judged by their lengths, form separate ZnC₁₈N₁₂H₂₄ and H₂O groups and single Cl atoms, and the shortest contact between those is O–H at 1.74 Å. That joins two of one kind of part, and not parts of different kinds. Between atoms other than H it is O–O at 2.72 Å.", "No moments survive from a start with parallel spins.", "The band gap is indirect, from the zone-boundary point k = (0, 0.5, 0.5) to the zone-boundary point k = (0, 0, 0.5). The least direct gap lies at the zone-boundary point k = (0, 0, 0.5). Here k is in the reciprocal axes of the conventional cell."]}, "run_times": {"relaxation_and_ground_state": ["The learned potential PET-MAD, first guess at the structure, which DFT may not use (69 atoms): 73 s on 4 vCPUs (AMD EPYC).", "r²SCAN+rVV10 single point, 2 runs (69 atoms, 18 k-points, spin-polarised): 25 s each on 16 vCPUs (Intel Xeon).", "r²SCAN+rVV10 relaxation, 5 runs (69 atoms): from 16 s (18 k-points, 2 steps) to 79 s (18 k-points, 17 steps) on 16 vCPUs (Intel Xeon), summing to 3.8 min.", "r²SCAN+rVV10 single point with band energies, 2 runs (69 atoms, 18 k-points): 35 s (bands at 98 k-points) and 38 s (bands at 29 k-points) on 16 vCPUs (Intel Xeon).", "Together these used 98 vCPU-minutes."]}}